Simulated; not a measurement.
{"formula": "MgNi2IrO6", "space_group": "R3", "property": "effective masses", "method": {"name": "r²SCAN+U without spin–orbit coupling or phonons, as the bare bands' conductivity masses, averaged over each edge's carriers at 300 K", "program": "The DFT code and BoltzTraP2 26.3.1", "known_error": "We have no test on magnets, whose masses depend strongly on the functional and the U."}, "notes": ["A carrier's mass is the harmonic mean over directions.", "The distance to the next band is the least at one k-point, among the states within 0.1 eV of the edge.", "A density-of-states mass is that of one band with both spins which would hold as many carriers.", "Spin–orbit coupling on its heavy atoms can change the masses markedly.", "The moments are held in their order, which a real crystal may have lost at 300 K. Another order, even of nearly the same energy, can halve or double a heavy mass.", "These masses can depend strongly on the U, and with the same U two codes differed by a quarter in one of our tests. Real carriers in such a crystal may hop as small polarons, which are left out.", "Coordinates of k are in the reciprocal axes of the conventional cell.", "The remaining notes are on the crystal's structure and ground state.", "The ground state's two gaps alone don't show whether spin–orbit coupling has inverted the bands.", "With spin–orbit coupling a gap in r²SCAN+U is usually too narrow, unless the bands are inverted, so it needn't be nearer the real one than the gap without.", "The magnetic orders were compared without spin–orbit coupling, which is strong on Ir, and can change which is lowest.", "r²SCAN+U can choose the wrong magnetic order, or give one to a crystal that really has none."], "caution": "Some of these results are doubtful; see the notes after them.", "values": {"electron_mass_mₑ": 1.3, "electron_masses_by_direction_mₑ": {"in the ab plane": 0.96, "along c": 3.4}, "electron_density_of_states_mass_mₑ": 3.3, "effective_density_of_conduction_states_at_300_K_per_cm3": 1.5e+20, "conduction_bottom_at": "zone-boundary point k = (0, 0.5, 1)", "distance_to_the_next_conduction_band_of_its_spin_eV": 0.32, "distance_to_the_conduction_bottom_of_the_other_spin_eV": 2.79, "hole_mass_mₑ": 2.3, "hole_masses_by_direction_mₑ": {"in the ab plane": 4.4, "along c": 1.2}, "hole_density_of_states_mass_mₑ": 5.2, "effective_density_of_valence_states_at_300_K_per_cm3": 3e+20, "valence_top_at": "near k = (0, 0, 0.24)", "distance_to_the_next_valence_band_of_its_spin_eV": 0.0, "distance_to_the_valence_top_of_the_other_spin_eV": 0.22}, "structure": {"cell": {"a": 5.07, "c": 13.724}, "sites": [["Mg", "3a", 0, 0, 0], ["Ni", "3a", 0, 0, 0.2034], ["Ni", "3a", 0, 0, 0.7083], ["Ir", "3a", 0, 0, 0.5094], ["O", "9b", 0.0074, 0.3596, 0.7725], ["O", "9b", 0.0379, 0.6679, 0.2681]], "relaxed_in": "r²SCAN+U (U = 2.4 eV on Ni)", "starting_structure": "a calculated one from the Alexandria database"}, "ground_state": {"method": "r²SCAN+U", "program": "dft", "energy_above_hull_meV_per_atom": 37, "magnetic_order": "ferrimagnetic"}, "notes_on_the_results": {"notes": ["HSE06 puts the conduction bottom at zone-boundary point k = (0.5, 0, 0.5), so the electrons' masses may differ from these.", "The gap of these bands, 0.32 eV, is well under HSE06's, 0.87, but HSE06 can overstate the gaps of such compounds, so either may be the nearer.", "The real crystal may be a metal, without these band edges.", "The remaining notes are on the crystal's structure and ground state.", "The crystal has moments on Ir, which has no U, and in our tests on such compounds the gap in r²SCAN+U was typically a third of HSE06's."]}, "run_times": {"this_property": ["r²SCAN+U single point with band energies, 6 runs (10 atoms, 432 k-points, spin-polarised): from 12 s (bands at 1 k-point) to 33 s (bands at 320 k-points) on 16 vCPUs (AMD EPYC), summing to 2.5 min.", "BoltzTraP2, band interpolation and Boltzmann transport (10 atoms, 6 bands, 618 irreducible k-points): 10 s on 4 vCPUs (AMD EPYC).", "Together these used 40 vCPU-minutes."]}}